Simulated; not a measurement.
{"formula": "Sc3NiZn8", "space_group": "R3m", "property": "relaxed structure and formation energy", "method": {"name": "r²SCAN", "program": "dft", "known_error": "On alloys and other crystals with few anions or none in our tests, it missed measured formation enthalpies by 0.05 eV per atom and volumes by 1.5% on average. Its competing phases and elements may have used any of our builds. Put on one zero, their energies agreed within 0.13 meV per atom in nine of ten, but about one magnetic run in fifty ended in another state."}, "notes": ["A learned potential took the relaxation's first steps, and DFT finished it. No distortion of lower symmetry was looked for, except any that an order of spins or orbitals brings, so the crystal may be unstable against one.", "The hull is built from a list of measured and predicted phases of these elements, in the same method. Most of those were relaxed by a learned potential and then loosely by DFT, which in a few left the potential's cell as it was.", "In our tests the cohesive energies of 22 transition metals missed by 0.4 eV per atom on average, and a compound carries its elements' errors in proportion.", "The states at the Fermi level are averaged over about 0.1 eV.", "A label such as Sc1 counts that element's sites, in the structure's order.", "The formation energy is relative to hcp Sc (ferromagnetic in r²SCAN, unlike the real metal; the moments lower that metal by about 40 meV per Sc atom), ferromagnetic fcc Ni and hcp Zn.", "Our list of phases has no other structure of this formula, so none was compared."], "values": {"formation_energy_eV_per_atom": -0.309, "energy_above_hull_meV_per_atom": 69, "cohesive_energy_eV_per_atom": 2.68, "band_gap_eV": 0.0, "states_at_fermi_level_per_eV_per_atom": 0.5, "unenhanced_sommerfeld_coefficient_mJ_per_K2_per_mol_of_atoms": 1.18, "density_g_per_cm3": 6.37, "volume_Å3_per_atom": 15.56, "magnetic_order": "none", "dimensions_of_bonding": 3, "is_polar": true, "nearest_neighbours_Å": {"Zn–Zn": 2.51, "Sc–Ni": 2.74, "Sc–Zn": 2.89}, "neighbours": {"Sc1": "12 Zn (3 at 2.89, 3 at 2.96 and 6 at 3.01 Å), 3 Ni at 3.15 Å and 1 Sc at 3.16 Å", "Sc2": "12 Zn (6 at 2.97, 3 at 2.99 and 3 at 3.10 Å) and 4 Sc (1 at 3.16 and 3 at 3.22 Å)", "Sc3": "1 Ni at 2.74 Å, 12 Zn (6 at 2.89, 3 at 3.01 and 3 at 3.24 Å) and 3 Sc at 3.22 Å", "Ni": "4 Sc (1 at 2.74 and 3 at 3.15 Å) and 12 Zn (6 at 2.87, 3 at 3.01 and 3 at 3.13 Å)", "Zn1": "6 Zn (3 at 2.51 and 3 at 2.54 Å), 3 Sc at 2.96 Å and 3 Ni at 3.01 Å [icosahedron]", "Zn2": "6 Zn (3 at 2.57 and 3 at 2.60 Å) and 6 Sc (3 at 2.99 and 3 at 3.01 Å) [icosahedron]", "Zn3": "6 Zn at 2.51 to 2.57 Å, 2 Ni at 2.87 Å and 4 Sc (3 at 2.89 and 1 at 3.10 Å) [icosahedron]", "Zn4": "6 Zn at 2.52 to 2.60 Å, 5 Sc (2 at 2.97, 2 at 3.01 and 1 at 3.24 Å) and 1 Ni at 3.13 Å [icosahedron]"}, "lowest_mixture_of_other_formulas": [{"formula": "ScZn3", "space_group": "Pnma", "share_of_atoms": 0.722, "formation_energy_eV_per_atom": -0.359, "structure_is_by_analogy": true}, {"formula": "Sc2Ni2Zn3", "space_group": "C2/m", "share_of_atoms": 0.194, "formation_energy_eV_per_atom": -0.447, "structure_is_by_analogy": true}, {"formula": "ScNi2Zn3", "space_group": "Imm2", "share_of_atoms": 0.083, "formation_energy_eV_per_atom": -0.379, "structure_is_from": "our own calculations"}], "energy_above_that_mixture_meV_per_atom": 69}, "structure": {"cell": {"a": 5.068, "c": 25.181}, "sites": [["Sc", "3a", 0, 0, 0], ["Sc", "3a", 0, 0, 0.1257], ["Sc", "3a", 0, 0, 0.5121], ["Ni", "3a", 0, 0, 0.6208], ["Zn", "3a", 0, 0, 0.3152], ["Zn", "3a", 0, 0, 0.8166], ["Zn", "9b", 0.1664, 0.8336, 0.9008], ["Zn", "9b", 0.1675, 0.8325, 0.3976]], "relaxed_in": "r²SCAN", "before_relaxation": {"source": "a calculated one from the Alexandria database", "space_group": "R3m", "cell": {"a": 5.138, "c": 25.414}, "sites": [["Sc", "3a", 0, 0, 0], ["Sc", "3a", 0, 0, 0.1249], ["Sc", "3a", 0, 0, 0.5117], ["Ni", "3a", 0, 0, 0.6204], ["Zn", "3a", 0, 0, 0.3151], ["Zn", "3a", 0, 0, 0.816], ["Zn", "9b", 0.1663, 0.8337, 0.9003], ["Zn", "9b", 0.1676, 0.8324, 0.3974]]}}, "notes_on_the_results": {"notes": ["No lower state came from starting with parallel or opposed spins."]}, "run_times": {"relaxation_and_ground_state": ["The learned potential PET-OMat, first guess at the structure, which DFT may not use (12 atoms): 7 s on 4 vCPUs (AMD EPYC).", "r²SCAN single point, 8 runs (12 atoms): from 9 s (196 k-points, light settings) to 34 s (49 k-points, spin-polarised) on 4 vCPUs (AMD EPYC), summing to 2.9 min.", "r²SCAN single point, 4 runs (24 atoms, spin-polarised, light settings): from 15 s (98 k-points) to 45 s (128 k-points) on 16 vCPUs (AMD EPYC), summing to 2.0 min.", "r²SCAN relaxation, 2 runs (12 atoms): 11 s (242 k-points, 5 steps) and 18 s (500 k-points, 4 steps) on 16 vCPUs (AMD EPYC).", "r²SCAN single point with band energies (12 atoms, 256 k-points, bands at 150 k-points): 19 s on 16 vCPUs (AMD EPYC).", "Together these used 57 vCPU-minutes."]}}